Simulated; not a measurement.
{"formula": "FeCo4Ni4", "space_group": "I4/mmm", "property": "phonon-limited electrical resistivity", "method": {"name": "Harmonic phonons and their coupling to each spin's electrons by linear response in PBEsol, without spin–orbit coupling, and then the Boltzmann equation with the spins held in the ground state's order, whose result our own script scales to the converged plasma energies", "program": "dft", "known_error": "It leaves out magnons and disorder of the spins, and in our tests it gave 0.24 to 0.79 times the measured resistivities of seven magnets that are ordered at 300 K, and Fe's current a polarisation of 21%, against 77% measured in a film (arXiv:2412.20531)."}, "notes": ["Its metals are perfectly ordered here, and a real alloy of them may not be. The resistivity is the ordered model's. Scattering by disorder is left out, and can far outweigh the phonons', so the disordered alloy's may be many times higher.", "The mesh of phonons stands for a supercell 15 Å wide.", "The current is shared between the spins by Ziman's formula, as if only phonons scattered, and no collision flipped a spin.", "Magnons and disorder of the spins are left out. They add to the resistivity and mix the two spins' currents, the more so the nearer the ordering temperature is, which isn't calculated here.", "A magnet's phonons are interpolated plainly, with no correction from the mesh for the Fermi surface, which can put λ a fifth or more off.", "These numbers are for spins that are held in order, which can itself make directions differ. If the real crystal orders only below 300 K, or not at all, then at 300 K its current isn't polarised, and any disordered moments may scatter more than the phonons do.", "It's in PBEsol since we don't run r²SCAN's linear response on magnets.", "The remaining notes are on the crystal's structure and ground state.", "r²SCAN puts the magnetic metals Cr, Fe and Co too low in energy beside many of their compounds, so one that has been made can seem unstable, most of all where that element is among its competing phases.", "r²SCAN can give a metal moments that are too large, or that the real one lacks, and can choose the wrong order."], "caution": "Some of these results are doubtful; see the notes after them.", "values": {"resistivity_300K_microohm_cm": 2.2, "current_weighted_mean_free_path_300K_nm": 64, "currents_spin_polarisation_towards_the_majority_percent": 94, "largest_size_of_that_polarisation_along_any_direction_percent": 95, "carriers_by_spin": {"majority": {"plasma_energy_eV": 5.2, "states_at_fermi_level_per_eV_per_atom": 0.16, "electron_phonon_coupling_lambda": 0.065, "transport_electron_phonon_coupling": 0.061}, "minority": {"plasma_energy_eV": 2.5, "states_at_fermi_level_per_eV_per_atom": 0.7, "electron_phonon_coupling_lambda": 0.44, "transport_electron_phonon_coupling": 0.48}}}, "structure": {"cell": {"a": 7.382, "c": 3.543}, "sites": [["Fe", "2a", 0, 0, 0], ["Co", "8h", 0.3311, 0.3311, 0], ["Ni", "8i", 0.3342, 0, 0]], "relaxed_in": "r²SCAN", "starting_structure": "a calculated one from the Alexandria database"}, "ground_state": {"method": "r²SCAN", "program": "dft", "energy_above_hull_meV_per_atom": 51, "magnetic_order": "ferromagnetic"}, "notes_on_the_results": {"notes": ["The values aren't for the structure given, but for the one to which it relaxes again in PBEsol, where its volume is 2.2% smaller. The moments within its atoms' spheres are 14% below the ground state's, and its net moment is 11.38 μB per formula unit, against the ground state's 12.77.", "Any mean free path isn't scaled to the converged plasma energies, and its convergence wasn't checked. With an eighth of the points on the mesh for the Fermi surface, the resistivity differs by 1%. For any spin that carries much of the current, the full mesh's density of states is within 3% of the converged one. The phonons' own mesh wasn't refined."]}, "run_times": {"this_property": ["PBEsol single point, 2 runs (9 atoms, spin-polarised): 3 s (81 k-points) and 31 s (1,029 k-points) on 4 vCPUs.", "PBEsol relaxation (9 atoms, 375 k-points, spin-polarised, 6 steps): 21 s on 4 vCPUs (Intel Xeon 6975P-C).", "PBEsol DFPT electron–phonon coupling with its ground state and Boltzmann resistivity (9 atoms, 192 k-points, 24-point q-mesh, 5,184-point fine k- and q-mesh, spin-polarised): 88 min on 60 vCPUs (Intel Xeon).", "Together these used 88 vCPU-hours."]}}